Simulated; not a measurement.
{"material": "Ru on GaP(110)", "family": "semiconductors under one contact", "design": {"semiconductor": "GaP", "face": "(110)", "contact": "Ru"}, "name": "Ru on GaP(110)", "semiconductor": "GaP", "semiconductor_face": "(110)", "contact": "Ru", "contact_structure": "hcp", "contact_space_group": "P6_3/mmc", "spin": "none, so any magnetic order is left out", "terminating_element": null, "segregated_element": null, "method": "Periodic cells of alternating semiconductor and contact, each with two interfaces and its own orientation of the contact, which takes the strain. The learned potential PET-MAD chose each cell's endings and arrangement. Our DFT code then relaxed all but the semiconductor's middle in r²SCAN (PAW, 480 eV). A barrier joins r²SCAN's Fermi level to the bulk's HSE06 band edges through the electrostatic potential in that middle, with spin–orbit coupling in the valence edge. It and the interface energy are means of the cell's two interfaces. The interface energy is against the bulk semiconductor and the strained contact, whose strain energy is the learned potential's, at the chemical potentials given, which are in the middle of any range that is left free, and against the pure element for any added atoms. That with no reservoir has each cell at the potentials that favour it least, of those that the two crystals allow. A relaxation has settled once its forces are under 0.12 eV/Å and the next step promises under 0.03 eV, or once they are under 0.35 eV/Å and two steps have gained under 0.03 eV.", "check_against_measurements": {"summary": "The calculated electron barriers were compared with 84 published values, for cleanly laid metals and a few silicides on 16 semiconductors, and their difference between two semiconductors under one contact was 0.42 eV off (root mean square), or 0.38 eV without two partly finished cases. Diamond, SiC, GaN and ZnO were then set aside, as their barriers had been 0.6 to 1.2 eV off in separate checks of changing the contact, and on the other eleven it was 0.30 eV off, against 0.58 eV for predicting none, with barriers that were 0.16 eV too low on average, and nearly 0.4 eV on ZnS, ZnTe and CdTe. The difference between two contacts on one III–V crystal was worse than predicting none, and so was that between two nitrides or other such compounds on Si or Ge. On Ge, counting a later comparison, six of the seven contacts that were calculated under 0.35 eV measure 0.49 to 0.60. The ordered alloys, InAs, GaSb, AlSb, AlP, BP, BAs, BeTe, CdSe, the polar faces of CdS, compound contacts on any of these but Si and Ge, hole barriers, interface energies and the effect of changing the face are unchecked.", "properties": {"electron barrier": {"bar": "missed, with an error in a change of 0.42 eV, against a bar of 0.40 and 1.50 for predicting no change, once two partly finished cases are counted", "least_change_taken_as_resolved": "0.45 eV"}}, "failed": {"a barrier's change between two contacts on one III–V crystal": "an error in a change of 0.22 eV, against a bar of 0.40 and 0.17 for predicting no change", "a barrier's change between two nitrides or other such compounds on Si or Ge": "an error in a change of 0.36 eV, against a bar of 0.40 and 0.26 for predicting no change"}}, "notes": ["every interface is clean and at 0 K; the search lets the outer 3 to 4 Å of each crystal mix, which for a reactive metal can take up most or all of the contact, as that may be only 11 Å thick", "the search is short and can miss the lowest arrangement, and the barriers have no image lowering or band bending", "the k-mesh is shifted to leave out the zone's centre, so states at a band's very edge aren't sampled; a negative barrier means that the Fermi level lies in the band, and its size is rough", "VASP supplied the band edges' small steps from the k-mesh to the true extrema, and the spin–orbit shift"], "caution": "Some of these results are doubtful; see the notes after them.", "electron_barrier_eV": 1.11, "hole_barrier_eV": 1.12, "hse06_band_gap_eV": 2.23, "interface_energy_J_per_m2": 1.06, "interface_energy_with_no_reservoir_J_per_m2": 1.12, "values_are": "means over the cells", "cells_without_a_result": 0, "barrier_standard_error_eV": 0.08, "barrier_standard_error_is": "from the 0.14 eV by which such a contact's cells usually scatter", "chemical_potentials_against_the_elements_eV": {"Ga": -0.53, "P": -0.53, "Ru": 0.0}, "cells": [{"contact_face": "(10-11)", "contact_strains_percent": [0.8, -0.9], "area_angstrom2": 105.0, "formula": "Ga72P71Ru111", "electron_barrier_eV": 1.16, "hole_barrier_eV": 1.08, "interface_energy_J_per_m2": 1.19, "k_mesh": [6, 2, 1], "largest_force_eV_per_angstrom": 0.107, "relaxation_settled": true, "thickest_mixed_layer_angstrom": 2.4, "contact_atoms": 111, "contact_atoms_over_3.6_angstrom_from_the_semiconductors": 67, "structure_from_the_learned_potential": {"lattice_angstrom": [[0.0, 5.45, 0.0], [-19.269, 0.0, 0.0], [-8.755, -2.394, 41.543]], "species": ["Ru", "Ru", "Ru", "Ru", "Ru", "Ru", "Ru", "Ru", "Ru", "Ru", "Ru", "Ru", "Ru", "Ru", "Ru", "Ru", "Ru", "Ru", "Ru", "Ru", "Ru", "Ru", "Ru", "Ga", "Ru", "Ru", "Ru", "Ru", "Ru", "Ru", "Ru", "Ru", "P", "P", "P", "Ga", "P", "P", "Ga", "Ga", "Ga", "Ga", "P", "P", "Ga", "P", "Ga", "Ga", "P", "Ga", "P", "Ga", "P", "Ga", "Ga", "Ga", "Ga", "Ga", "P", "P", "P", "P", "P", "Ga", "P", "Ga", "P", "Ga", "P", "Ga", "P", "Ga", "P", "Ga", "P", "Ga", "P", "Ga", "P", "Ga", "P", "Ga", "P", "Ga", "P", "Ga", "P", "Ga", "P", "Ga", "P", "Ga", "P", "Ga", "P", "Ga", "P", "Ga", "P", "Ga", "P", "Ga", "P", "Ga", "P", "Ga", "P", "Ga", "P", "Ga", "P", "Ga", "P", "Ga", "P", "Ga", "P", "Ga", "P", "Ga", "P", "Ga", "P", "Ga", "P", "Ga", "P", "Ga", "P", "Ga", "P", "Ga", "P", "P", "P", "P", "P", "P", "Ga", "Ga", "Ga", "Ga", "Ga", "Ga", "Ga", "Ga", "Ga", "P", "Ga", "P", "P", "P", "P", "Ga", "P", "P", "Ga", "P", "Ga", "P", "P", "Ga", "Ga", "Ru", "Ga", "Ga", "Ga", "Ga", "Ga", "P", "Ga", "P", "P", "P", "Ru", "Ru", "Ru", "Ru", "Ru", "Ru", "Ru", "Ru", "Ru", "Ru", "Ru", "P", "Ru", "Ru", "Ru", "Ru", "Ru", "Ru", "Ru", "Ru", "Ru", "Ru", "Ru", "Ru", "Ru", "Ru", "Ru", "Ru", "Ru", "Ru", "Ru", "Ru", "Ru", "Ru", "Ru", "Ru", "Ru", "Ru", "Ru", "Ru", "Ru", "Ru", "Ru", "Ru", "Ru", "Ru", "Ru", "Ru", "Ru", "Ru", "Ru", "Ru", "Ru", "Ru", "Ru", "Ru", "Ru", "Ru", "Ru", "Ru", "Ru", "Ru", "Ru", "Ru", "Ru", "Ru", "Ru", "Ru", "Ru", "Ru", "Ru", "Ru", "Ru", "Ru", "Ru", "Ru", "Ru", "Ru", "Ru", "Ru"], "cartesian_positions_angstrom": [[-9.085, 3.196, -15.9], [-4.221, 1.864, -15.861], [-18.712, 3.23, -15.877], [-13.845, 4.63, -15.875], [-9.056, 0.544, -15.845], [-18.703, 0.491, -15.83], [-13.885, 1.909, -15.853], [-4.281, 4.568, -15.773], [-6.506, 3.211, -15.505], [-6.475, 0.486, -15.492], [-11.28, 4.636, -15.496], [-16.102, 0.539, -15.507], [-16.12, 3.295, -15.503], [-1.69, 1.852, -15.453], [-11.296, 1.894, -15.465], [-1.672, 4.57, -15.428], [-8.072, 4.589, -13.914], [-17.657, 1.882, -13.817], [-12.76, 3.302, -13.754], [-12.799, 0.566, -13.737], [-17.654, 4.602, -13.708], [-3.202, 0.446, -13.706], [-3.179, 3.223, -13.692], [-5.293, 1.802, -13.547], [-14.994, 4.633, -13.556], [-7.842, 1.843, -13.467], [-10.176, 3.248, -13.515], [-0.567, 3.209, -13.478], [-10.192, 0.592, -13.483], [-0.584, 0.492, -13.465], [-15.046, 1.999, -13.495], [-5.534, 4.503, -13.293], [-16.349, 0.532, -12.322], [-11.524, 4.649, -12.188], [-7.268, 5.442, -12.007], [-2.016, 1.908, -11.893], [-3.719, 4.601, -11.882], [-19.153, 4.541, -11.748], [-13.303, 2.052, -11.65], [-6.589, 2.915, -11.527], [-9.461, 2.146, -11.527], [-17.379, 2.789, -11.463], [-15.138, 3.647, -11.474], [-5.75, 1.556, -9.678], [-11.538, 5.24, -9.767], [-1.933, 1.416, -9.615], [-3.843, 5.513, -9.671], [-15.463, 5.394, -9.706], [-17.378, 1.418, -9.51], [-7.605, 5.537, -9.617], [-13.423, 1.171, -9.546], [-0.01, 5.518, -9.56], [-9.65, 1.23, -9.468], [-13.494, 2.677, -7.706], [-1.943, 2.798, -7.703], [-5.745, 2.754, -7.671], [-9.614, 2.709, -7.64], [-17.353, 2.742, -7.604], [-7.68, 4.078, -7.753], [-3.869, 4.151, -7.732], [-11.549, 4.006, -7.746], [-0.002, 4.107, -7.683], [-15.417, 4.063, -7.714], [-11.564, -0.024, -5.81], [-13.484, 1.343, -5.773], [-7.692, -0.013, -5.791], [-9.623, 1.331, -5.754], [-3.848, 0.022, -5.768], [-5.777, 1.367, -5.78], [-0.015, 0.022, -5.76], [-1.937, 1.392, -5.796], [-15.403, -0.02, -5.784], [-17.337, 1.34, -5.74], [-9.634, 2.725, -3.854], [-11.561, 4.088, -3.854], [-5.781, 2.725, -3.854], [-7.708, 4.088, -3.854], [-1.927, 2.725, -3.854], [-3.854, 4.088, -3.854], [-17.342, 2.725, -3.854], [0.0, 4.088, -3.854], [-13.488, 2.725, -3.854], [-15.415, 4.088, -3.854], [-7.708, 0.0, -1.927], [-9.634, 1.362, -1.927], [-3.854, 0.0, -1.927], [-5.781, 1.362, -1.927], [-19.269, 0.0, -1.927], [-1.927, 1.362, -1.927], [-15.415, 0.0, -1.927], [-17.342, 1.362, -1.927], [-11.561, 0.0, -1.927], [-13.488, 1.362, -1.927], [-5.781, 2.725, 0.0], [-7.708, 4.088, 0.0], [-1.927, 2.725, 0.0], [-3.854, 4.088, 0.0], [-17.342, 2.725, 0.0], [0.0, 4.088, 0.0], [-13.488, 2.725, 0.0], [-15.415, 4.088, 0.0], [-9.634, 2.725, 0.0], [-11.561, 4.088, 0.0], [-3.854, 0.0, 1.927], [-5.781, 1.362, 1.927], [-19.269, 0.0, 1.927], [-1.927, 1.362, 1.927], [-15.415, 0.0, 1.927], [-17.342, 1.362, 1.927], [-11.561, 0.0, 1.927], [-13.488, 1.362, 1.927], [-7.708, 0.0, 1.927], [-9.634, 1.362, 1.927], [-1.927, 2.725, 3.854], [-3.854, 4.088, 3.854], [-17.342, 2.725, 3.854], [0.0, 4.088, 3.854], [-13.488, 2.725, 3.854], [-15.415, 4.088, 3.854], [-9.634, 2.725, 3.854], [-11.561, 4.088, 3.854], [-5.781, 2.725, 3.854], [-7.708, 4.088, 3.854], [0.008, -0.009, 5.776], [-1.928, 1.343, 5.748], [-15.43, -0.011, 5.781], [-17.347, 1.356, 5.801], [-11.554, 0.006, 5.774], [-13.493, 1.347, 5.769], [-7.708, 0.003, 5.783], [-9.63, 1.372, 5.789], [-3.87, 0.009, 5.764], [-5.792, 1.371, 5.79], [-3.873, 4.088, 7.672], [-15.44, 4.041, 7.696], [-19.271, 4.053, 7.695], [-11.558, 4.084, 7.7], [-7.697, 4.123, 7.739], [-1.946, 2.726, 7.638], [-13.49, 2.722, 7.677], [-9.618, 2.747, 7.713], [-5.79, 2.74, 7.718], [-17.359, 2.666, 7.77], [-3.901, 5.457, 9.58], [-11.57, 5.49, 9.595], [-15.422, 5.397, 9.604], [-0.051, 5.402, 9.618], [-1.966, 1.327, 9.518], [-7.662, 5.53, 9.655], [-13.521, 1.318, 9.567], [-9.617, 1.366, 9.637], [-5.757, 1.458, 9.705], [-17.359, 1.276, 9.744], [-2.1, 2.726, 11.356], [-11.593, 3.991, 11.418], [-15.351, 3.987, 11.49], [-9.581, 2.788, 11.497], [-19.232, 3.934, 11.545], [-13.478, 2.517, 11.563], [-3.781, 4.329, 11.612], [-7.69, 4.211, 11.602], [-5.709, 2.926, 11.616], [-17.27, 2.624, 11.711], [-0.725, 2.32, 13.37], [-0.091, 5.254, 13.418], [-2.743, 0.739, 13.571], [-15.308, 4.827, 13.628], [-13.19, 1.21, 13.669], [-11.751, 4.214, 13.69], [-9.765, 2.117, 13.761], [-7.612, 4.908, 13.868], [-5.776, 2.168, 13.883], [-17.104, 2.214, 14.113], [-2.472, 3.475, 14.31], [-13.532, 4.771, 15.377], [-4.032, 2.135, 15.369], [-18.519, 3.592, 15.397], [-4.052, 4.891, 15.384], [-11.466, 2.256, 15.386], [-18.477, 0.881, 15.42], [-9.005, 3.508, 15.454], [-9.006, 0.864, 15.466], [-15.7, 0.918, 15.552], [-6.328, 0.784, 15.64], [-6.312, 3.535, 15.672], [-13.837, 2.438, 15.788], [-15.937, 3.633, 15.736], [-1.427, 4.959, 15.768], [-11.039, 4.959, 15.921], [-1.401, 2.16, 15.906], [-7.825, 2.192, 17.407], [-17.391, 4.985, 17.411], [-17.4, 2.208, 17.429], [-7.825, 4.923, 17.419], [-3.008, 0.789, 17.449], [-3.013, 3.577, 17.443], [-12.615, 0.862, 17.473], [-12.583, 3.586, 17.564], [-5.265, 4.923, 17.757], [-14.818, 4.952, 17.799], [-5.235, 2.182, 17.779], [-0.363, 3.597, 17.812], [-10.025, 3.556, 17.865], [-14.862, 2.224, 17.868], [-10.031, 0.88, 17.874], [-0.36, 0.823, 17.869], [-16.335, 0.84, 19.538], [-16.327, 3.592, 19.546], [-11.532, 4.952, 19.563], [-6.698, 0.834, 19.514], [-11.508, 2.21, 19.574], [-6.699, 3.572, 19.51], [-1.875, 4.923, 19.536], [-1.88, 2.206, 19.511], [-13.745, 0.855, 19.89], [-13.741, 3.578, 19.899], [-8.929, 4.935, 19.841], [-4.107, 0.84, 19.844], [-8.903, 2.208, 19.89], [-4.108, 3.562, 19.836], [-18.538, 4.93, 19.87], [-18.536, 2.219, 19.86], [-15.219, 4.934, 21.599], [-15.229, 2.21, 21.593], [-10.404, 3.574, 21.592], [-5.59, 4.931, 21.562], [-10.396, 0.842, 21.603], [-5.596, 2.21, 21.561], [-0.772, 3.568, 21.567], [-0.768, 0.853, 21.568], [-12.62, 4.931, 21.959], [-12.627, 2.203, 21.955], [-7.814, 3.577, 21.932], [-2.996, 4.936, 21.919], [-7.81, 0.838, 21.937], [-3.0, 2.213, 21.906], [-17.447, 3.566, 21.933], [-17.445, 0.848, 21.935], [-14.108, 3.561, 23.659], [-14.11, 0.835, 23.658], [-9.302, 2.206, 23.66], [-4.483, 3.581, 23.633], [-9.305, 4.921, 23.668], [-4.481, 0.859, 23.632], [-18.92, 2.216, 23.661], [-18.942, 4.931, 23.623], [-11.52, 3.546, 23.999], [-11.52, 0.848, 24.0], [-6.708, 2.219, 23.965], [-1.886, 3.585, 23.958], [-6.708, 4.93, 23.968], [-1.884, 0.861, 23.965], [-16.315, 2.199, 24.004], [-16.337, 4.914, 23.979]]}, "structure_relaxed_in_r2scan": {"lattice_angstrom": [[0.0, 5.45, 0.0], [-19.269, 0.0, 0.0], [-8.72, -2.382, 41.524]], "species": ["Ru", "Ru", "Ru", "Ru", "Ru", "Ru", "Ru", "Ru", "Ru", "Ru", "Ru", "Ru", "Ru", "Ru", "Ru", "Ru", "Ru", "Ru", "Ru", "Ru", "Ru", "Ru", "Ru", "Ga", "Ru", "Ru", "Ru", "Ru", "Ru", "Ru", "Ru", "Ru", "P", "P", "P", "Ga", "P", "P", "Ga", "Ga", "Ga", "Ga", "P", "P", "Ga", "P", "Ga", "Ga", "P", "Ga", "P", "Ga", "P", "Ga", "Ga", "Ga", "Ga", "Ga", "P", "P", "P", "P", "P", "Ga", "P", "Ga", "P", "Ga", "P", "Ga", "P", "Ga", "P", "Ga", "P", "Ga", "P", "Ga", "P", "Ga", "P", "Ga", "P", "Ga", "P", "Ga", "P", "Ga", "P", "Ga", "P", "Ga", "P", "Ga", "P", "Ga", "P", "Ga", "P", "Ga", "P", "Ga", "P", "Ga", "P", "Ga", "P", "Ga", "P", "Ga", "P", "Ga", "P", "Ga", "P", "Ga", "P", "Ga", "P", "Ga", "P", "Ga", "P", "Ga", "P", "Ga", "P", "Ga", "P", "Ga", "P", "Ga", "P", "P", "P", "P", "P", "P", "Ga", "Ga", "Ga", "Ga", "Ga", "Ga", "Ga", "Ga", "Ga", "P", "Ga", "P", "P", "P", "P", "Ga", "P", "P", "Ga", "P", "Ga", "P", "P", "Ga", "Ga", "Ru", "Ga", "Ga", "Ga", "Ga", "Ga", "P", "Ga", "P", "P", "P", "Ru", "Ru", "Ru", "Ru", "Ru", "Ru", "Ru", "Ru", "Ru", "Ru", "Ru", "P", "Ru", "Ru", "Ru", "Ru", "Ru", "Ru", "Ru", "Ru", "Ru", "Ru", "Ru", "Ru", "Ru", "Ru", "Ru", "Ru", "Ru", "Ru", "Ru", "Ru", "Ru", "Ru", "Ru", "Ru", "Ru", "Ru", "Ru", "Ru", "Ru", "Ru", "Ru", "Ru", "Ru", "Ru", "Ru", "Ru", "Ru", "Ru", "Ru", "Ru", "Ru", "Ru", "Ru", "Ru", "Ru", "Ru", "Ru", "Ru", "Ru", "Ru", "Ru", "Ru", "Ru", "Ru", "Ru", "Ru", "Ru", "Ru", "Ru", "Ru", "Ru", "Ru", "Ru", "Ru", "Ru", "Ru", "Ru", "Ru"], "cartesian_positions_angstrom": [[-9.079, 3.195, -15.888], [-4.223, 1.862, -15.851], [-18.692, 3.225, -15.866], [-13.832, 4.628, -15.885], [-9.066, 0.524, -15.859], [-18.696, 0.504, -15.837], [-13.886, 1.887, -15.848], [-4.281, 4.568, -15.781], [-6.504, 3.204, -15.516], [-6.482, 0.504, -15.51], [-11.288, 4.62, -15.493], [-16.11, 0.515, -15.486], [-16.107, 3.293, -15.481], [-1.683, 1.865, -15.479], [-11.29, 1.875, -15.451], [-1.67, 4.572, -15.41], [-8.043, 4.578, -13.934], [-17.633, 1.875, -13.815], [-12.756, 3.275, -13.766], [-12.783, 0.535, -13.753], [-17.633, 4.586, -13.695], [-3.182, 0.448, -13.735], [-3.179, 3.236, -13.732], [-5.298, 1.784, -13.564], [-14.987, 4.588, -13.551], [-7.856, 1.814, -13.471], [-10.179, 3.242, -13.506], [-0.553, 3.218, -13.473], [-10.188, 0.58, -13.484], [-0.562, 0.497, -13.485], [-15.035, 1.957, -13.514], [-5.528, 4.489, -13.29], [-16.331, 0.509, -12.3], [-11.535, 4.634, -12.159], [-7.287, 5.405, -12.01], [-2.024, 1.913, -11.912], [-3.709, 4.601, -11.91], [-19.182, 4.584, -11.769], [-13.289, 2.008, -11.682], [-6.583, 2.863, -11.566], [-9.47, 2.13, -11.537], [-17.333, 2.803, -11.498], [-15.103, 3.696, -11.42], [-5.753, 1.547, -9.668], [-11.562, 5.224, -9.756], [-1.939, 1.406, -9.629], [-3.849, 5.508, -9.675], [-15.494, 5.443, -9.695], [-17.39, 1.451, -9.508], [-7.614, 5.544, -9.609], [-13.43, 1.185, -9.553], [-0.001, 5.523, -9.557], [-9.67, 1.216, -9.479], [-13.505, 2.687, -7.717], [-1.949, 2.791, -7.719], [-5.749, 2.753, -7.675], [-9.624, 2.704, -7.662], [-17.362, 2.764, -7.608], [-7.686, 4.07, -7.749], [-3.871, 4.151, -7.73], [-11.559, 4.007, -7.733], [-0.015, 4.116, -7.68], [-15.422, 4.083, -7.718], [-11.566, -0.02, -5.814], [-13.488, 1.349, -5.777], [-7.699, -0.013, -5.798], [-9.625, 1.339, -5.759], [-3.845, 0.023, -5.775], [-5.78, 1.365, -5.779], [-0.02, 0.028, -5.764], [-1.937, 1.4, -5.796], [-15.407, -0.015, -5.788], [-17.34, 1.349, -5.744], [-9.634, 2.725, -3.854], [-11.561, 4.088, -3.854], [-5.781, 2.725, -3.854], [-7.708, 4.088, -3.854], [-1.927, 2.725, -3.854], [-3.854, 4.088, -3.854], [-17.342, 2.725, -3.854], [0.0, 4.088, -3.854], [-13.488, 2.725, -3.854], [-15.415, 4.088, -3.854], [-7.708, 0.0, -1.927], [-9.634, 1.362, -1.927], [-3.854, 0.0, -1.927], [-5.781, 1.362, -1.927], [-19.269, 0.0, -1.927], [-1.927, 1.362, -1.927], [-15.415, 0.0, -1.927], [-17.342, 1.362, -1.927], [-11.561, 0.0, -1.927], [-13.488, 1.362, -1.927], [-5.781, 2.725, 0.0], [-7.708, 4.088, 0.0], [-1.927, 2.725, 0.0], [-3.854, 4.088, 0.0], [-17.342, 2.725, 0.0], [0.0, 4.088, 0.0], [-13.488, 2.725, 0.0], [-15.415, 4.088, 0.0], [-9.634, 2.725, 0.0], [-11.561, 4.088, 0.0], [-3.854, 0.0, 1.927], [-5.781, 1.362, 1.927], [-19.269, 0.0, 1.927], [-1.927, 1.362, 1.927], [-15.415, 0.0, 1.927], [-17.342, 1.362, 1.927], [-11.561, 0.0, 1.927], [-13.488, 1.362, 1.927], [-7.708, 0.0, 1.927], [-9.634, 1.362, 1.927], [-1.927, 2.725, 3.854], [-3.854, 4.088, 3.854], [-17.342, 2.725, 3.854], [0.0, 4.088, 3.854], [-13.488, 2.725, 3.854], [-15.415, 4.088, 3.854], [-9.634, 2.725, 3.854], [-11.561, 4.088, 3.854], [-5.781, 2.725, 3.854], [-7.708, 4.088, 3.854], [0.011, -0.01, 5.782], [-1.923, 1.348, 5.752], [-15.425, -0.013, 5.787], [-17.342, 1.358, 5.802], [-11.554, 0.004, 5.781], [-13.49, 1.352, 5.774], [-7.708, 0.002, 5.786], [-9.628, 1.374, 5.788], [-3.863, 0.007, 5.77], [-5.788, 1.37, 5.79], [-3.864, 4.088, 7.678], [-15.431, 4.046, 7.7], [-19.261, 4.059, 7.701], [-11.552, 4.088, 7.707], [-7.694, 4.122, 7.736], [-1.933, 2.726, 7.651], [-13.483, 2.723, 7.694], [-9.617, 2.745, 7.718], [-5.786, 2.743, 7.717], [-17.35, 2.67, 7.779], [-3.888, 5.46, 9.589], [-11.566, 5.482, 9.613], [-15.404, 5.398, 9.615], [-0.031, 5.397, 9.636], [-1.95, 1.322, 9.526], [-7.658, 5.526, 9.655], [-13.506, 1.326, 9.585], [-9.612, 1.364, 9.638], [-5.75, 1.455, 9.694], [-17.344, 1.282, 9.746], [-2.1, 2.718, 11.37], [-11.578, 3.99, 11.439], [-15.323, 3.998, 11.503], [-9.569, 2.791, 11.493], [-19.228, 3.916, 11.531], [-13.453, 2.505, 11.607], [-3.792, 4.328, 11.618], [-7.683, 4.213, 11.6], [-5.712, 2.924, 11.594], [-17.244, 2.645, 11.708], [-0.748, 2.298, 13.393], [-0.088, 5.206, 13.43], [-2.766, 0.73, 13.584], [-15.299, 4.895, 13.623], [-13.11, 1.195, 13.719], [-11.711, 4.239, 13.716], [-9.755, 2.116, 13.764], [-7.581, 4.91, 13.871], [-5.807, 2.162, 13.89], [-17.126, 2.225, 14.118], [-2.497, 3.466, 14.305], [-13.572, 4.762, 15.425], [-4.059, 2.141, 15.366], [-18.569, 3.597, 15.409], [-4.095, 4.887, 15.441], [-11.427, 2.274, 15.428], [-18.521, 0.886, 15.43], [-9.026, 3.522, 15.444], [-9.007, 0.864, 15.46], [-15.757, 0.901, 15.602], [-6.335, 0.796, 15.667], [-6.332, 3.525, 15.69], [-13.845, 2.441, 15.789], [-15.963, 3.627, 15.704], [-1.484, 4.969, 15.761], [-11.074, 4.974, 15.928], [-1.432, 2.18, 15.905], [-7.846, 2.201, 17.372], [-17.398, 4.956, 17.39], [-17.435, 2.214, 17.416], [-7.824, 4.919, 17.44], [-3.039, 0.797, 17.46], [-3.034, 3.579, 17.449], [-12.622, 0.877, 17.483], [-12.608, 3.589, 17.582], [-5.27, 4.91, 17.792], [-14.834, 4.959, 17.802], [-5.27, 2.192, 17.805], [-0.402, 3.591, 17.827], [-10.048, 3.564, 17.86], [-14.877, 2.227, 17.86], [-10.043, 0.881, 17.881], [-0.392, 0.822, 17.864], [-16.342, 0.842, 19.523], [-16.34, 3.6, 19.532], [-11.523, 4.957, 19.542], [-6.7, 0.836, 19.504], [-11.524, 2.219, 19.556], [-6.709, 3.577, 19.513], [-1.877, 4.919, 19.522], [-1.886, 2.202, 19.515], [-13.751, 0.845, 19.88], [-13.749, 3.601, 19.899], [-8.922, 4.94, 19.857], [-4.098, 0.844, 19.86], [-8.919, 2.21, 19.887], [-4.104, 3.559, 19.86], [-18.546, 4.936, 19.863], [-18.534, 2.215, 19.858], [-15.217, 4.941, 21.596], [-15.225, 2.214, 21.577], [-10.401, 3.576, 21.582], [-5.597, 4.935, 21.557], [-10.4, 0.853, 21.592], [-5.583, 2.211, 21.571], [-0.766, 3.572, 21.559], [-0.764, 0.85, 21.553], [-12.611, 4.942, 21.952], [-12.627, 2.211, 21.94], [-7.802, 3.572, 21.939], [-2.992, 4.936, 21.912], [-7.792, 0.856, 21.93], [-2.982, 2.214, 21.913], [-17.432, 3.57, 21.925], [-17.436, 0.847, 21.925], [-14.09, 3.563, 23.63], [-14.096, 0.854, 23.637], [-9.288, 2.206, 23.666], [-4.462, 3.582, 23.62], [-9.296, 4.94, 23.644], [-4.461, 0.852, 23.618], [-18.906, 2.214, 23.638], [-18.919, 4.936, 23.62], [-11.492, 3.561, 23.985], [-11.499, 0.858, 23.986], [-6.68, 2.22, 23.974], [-1.849, 3.586, 23.949], [-6.692, 4.936, 23.977], [-1.858, 0.856, 23.962], [-16.305, 2.206, 23.998], [-16.307, 4.923, 23.977]]}}, {"contact_face": "(10-11)", "contact_strains_percent": [5.5, 0.9], "area_angstrom2": 84.0, "formula": "Ga60P62Ru84", "electron_barrier_eV": 1.03, "hole_barrier_eV": 1.21, "interface_energy_J_per_m2": 0.78, "k_mesh": [4, 2, 1], "largest_force_eV_per_angstrom": 0.034, "relaxation_settled": true, "thickest_mixed_layer_angstrom": 0.0, "contact_atoms": 84, "contact_atoms_over_3.6_angstrom_from_the_semiconductors": 50, "structure_from_the_learned_potential": {"lattice_angstrom": [[3.854, 5.45, 0.0], [-11.561, 5.45, 0.0], [-0.162, -2.094, 42.968]], "species": ["Ru", "Ru", "Ru", "Ru", "Ru", "Ru", "Ru", "Ru", "Ru", "Ru", "Ru", "Ru", "Ru", "Ru", "Ru", "Ru", "Ru", "Ru", "Ru", "Ru", "Ru", "Ru", "Ru", "Ru", "P", "P", "P", "P", "Ga", "Ga", "P", "Ga", "Ga", "Ga", "Ga", "Ga", "P", "P", "Ga", "P", "P", "P", "P", "P", "P", "Ga", "Ga", "Ga", "Ga", "Ga", "Ga", "Ga", "Ga", "P", "P", "P", "P", "Ga", "P", "Ga", "P", "Ga", "P", "Ga", "P", "Ga", "P", "Ga", "P", "Ga", "P", "Ga", "P", "Ga", "P", "Ga", "P", "Ga", "P", "Ga", "P", "Ga", "P", "Ga", "P", "Ga", "P", "Ga", "P", "Ga", "P", "Ga", "P", "Ga", "P", "Ga", "P", "Ga", "P", "Ga", "P", "Ga", "P", "Ga", "P", "Ga", "P", "Ga", "P", "Ga", "P", "Ga", "P", "P", "P", "P", "P", "Ga", "Ga", "Ga", "Ga", "Ga", "Ga", "Ga", "Ga", "P", "P", "P", "P", "P", "Ga", "P", "P", "P", "Ga", "Ga", "Ga", "Ga", "Ga", "Ga", "P", "Ga", "P", "P", "P", "P", "Ru", "Ru", "Ru", "Ru", "Ru", "Ru", "Ru", "Ru", "Ru", "Ru", "Ru", "Ru", "Ru", "Ru", "Ru", "Ru", "Ru", "Ru", "Ru", "Ru", "Ru", "Ru", "Ru", "Ru", "Ru", "Ru", "Ru", "Ru", "Ru", "Ru", "Ru", "Ru", "Ru", "Ru", "Ru", "Ru", "Ru", "Ru", "Ru", "Ru", "Ru", "Ru", "Ru", "Ru", "Ru", "Ru", "Ru", "Ru", "Ru", "Ru", "Ru", "Ru", "Ru", "Ru", "Ru", "Ru", "Ru", "Ru", "Ru", "Ru"], "cartesian_positions_angstrom": [[-6.614, 8.294, -17.675], [-5.339, 2.835, -17.681], [-0.191, 2.868, -17.671], [-11.114, 5.581, -17.657], [-6.007, 5.584, -17.656], [-0.86, 5.601, -17.66], [-2.754, 2.147, -17.309], [-8.564, 4.901, -17.274], [1.699, 4.892, -17.296], [-3.435, 4.854, -17.29], [-9.191, 7.54, -17.281], [-4.085, 7.558, -17.292], [-6.736, 3.907, -15.655], [-8.038, 9.354, -15.635], [-2.281, 6.66, -15.604], [-0.961, 1.214, -15.563], [-1.626, 3.93, -15.561], [-7.381, 6.681, -15.349], [-4.878, 5.94, -15.366], [0.312, 5.98, -15.335], [0.936, 3.214, -15.336], [-5.505, 8.622, -15.328], [-4.196, 3.185, -15.322], [-9.977, 5.876, -15.286], [1.98, 4.949, -14.155], [-2.442, 2.258, -14.059], [-9.134, 7.543, -13.999], [-2.022, 8.114, -13.895], [-8.132, 4.802, -13.782], [-3.332, 5.023, -13.756], [-5.795, 7.117, -13.652], [-0.49, 4.626, -13.485], [-7.236, 10.344, -13.425], [-9.519, 8.148, -11.659], [-2.068, 2.607, -11.621], [-5.763, 2.993, -11.575], [-3.755, 4.248, -11.532], [-7.788, 4.177, -11.516], [-5.706, 8.058, -11.447], [-0.042, 3.848, -11.411], [-7.594, 9.464, -11.358], [-1.877, 6.9, -9.731], [-1.97, 1.27, -9.687], [-9.618, 6.849, -9.656], [-5.756, 6.749, -9.543], [-0.047, 5.404, -9.616], [-3.771, 5.52, -9.582], [-7.736, 5.474, -9.566], [-7.672, 10.941, -9.553], [-1.939, 2.68, -7.737], [-1.89, 8.202, -7.737], [-9.634, 8.209, -7.713], [-5.776, 8.178, -7.666], [-3.81, 4.1, -7.708], [-0.034, 4.067, -7.691], [-7.701, 4.074, -7.689], [-7.695, 9.549, -7.666], [-7.705, 5.453, -5.769], [-5.774, 6.8, -5.765], [-3.833, 5.456, -5.771], [-1.916, 6.829, -5.805], [0.005, 0.015, -5.753], [-9.63, 6.823, -5.795], [-0.01, 5.446, -5.771], [-1.933, 1.351, -5.79], [-5.781, 8.175, -3.854], [-7.708, 4.088, -3.854], [-5.781, 2.725, -3.854], [-3.854, 4.088, -3.854], [1.927, 2.725, -3.854], [-7.708, 9.538, -3.854], [-1.927, 2.725, -3.854], [0.0, 4.088, -3.854], [-7.708, 5.45, -1.927], [-5.781, 6.812, -1.927], [-3.854, 5.45, -1.927], [-1.927, 6.812, -1.927], [0.0, 0.0, -1.927], [-9.634, 6.812, -1.927], [0.0, 5.45, -1.927], [-1.927, 1.362, -1.927], [-5.781, 8.175, 0.0], [-7.708, 4.088, 0.0], [-1.927, 8.175, 0.0], [-3.854, 4.088, 0.0], [1.927, 2.725, 0.0], [-7.708, 9.538, 0.0], [-1.927, 2.725, 0.0], [0.0, 4.088, 0.0], [-7.708, 5.45, 1.927], [-5.781, 6.812, 1.927], [-3.854, 5.45, 1.927], [-1.927, 6.812, 1.927], [0.0, 0.0, 1.927], [-9.634, 6.812, 1.927], [0.0, 5.45, 1.927], [-1.927, 1.362, 1.927], [-5.781, 8.175, 3.854], [-7.708, 4.088, 3.854], [-5.781, 2.725, 3.854], [-3.854, 4.088, 3.854], [1.927, 2.725, 3.854], [-7.708, 9.538, 3.854], [-1.927, 2.725, 3.854], [0.0, 4.088, 3.854], [-7.697, 5.455, 5.766], [-5.779, 6.823, 5.785], [-3.865, 5.444, 5.774], [-1.935, 6.796, 5.784], [-0.012, 0.0, 5.773], [-9.638, 6.797, 5.773], [0.002, 5.456, 5.763], [-1.93, 1.372, 5.799], [0.005, 4.091, 7.68], [-3.888, 4.054, 7.686], [-7.679, 4.086, 7.69], [-7.731, 9.529, 7.701], [-5.77, 8.209, 7.697], [-9.649, 8.164, 7.688], [-1.932, 2.74, 7.736], [-1.941, 8.121, 7.732], [-7.662, 5.52, 9.548], [0.05, 5.454, 9.586], [-7.798, 10.926, 9.594], [-3.893, 5.388, 9.606], [-9.659, 6.735, 9.581], [-5.746, 6.858, 9.636], [-1.952, 6.704, 9.671], [-1.948, 1.442, 9.725], [0.138, 4.019, 11.443], [-5.772, 8.386, 11.429], [-7.652, 4.196, 11.464], [-7.81, 9.54, 11.493], [-3.955, 3.97, 11.502], [-9.561, 7.976, 11.543], [-2.061, 8.065, 11.577], [-1.863, 2.778, 11.77], [0.433, 5.19, 13.401], [-4.537, 5.062, 13.452], [-7.323, 4.807, 13.712], [-5.66, 7.949, 13.7], [-8.198, 10.012, 13.77], [-9.468, 6.964, 13.778], [-2.366, 7.529, 13.976], [-1.369, 1.899, 14.03], [-1.944, 4.618, 14.141], [-5.984, 6.359, 15.217], [0.419, 0.957, 15.223], [-0.864, 6.377, 15.261], [-5.366, 3.695, 15.34], [-0.234, 3.616, 15.34], [-6.612, 9.094, 15.388], [-4.102, 8.348, 15.408], [1.688, 5.639, 15.469], [-3.446, 5.663, 15.583], [-2.816, 2.922, 15.592], [-9.21, 8.357, 15.587], [-8.616, 5.683, 15.589], [-7.411, 7.447, 17.262], [-8.078, 10.202, 17.256], [-1.621, 4.713, 17.276], [-6.795, 4.694, 17.265], [-2.292, 7.468, 17.27], [-1.011, 1.968, 17.274], [0.263, 6.708, 17.626], [-10.01, 6.732, 17.631], [-4.883, 6.73, 17.63], [0.932, 3.996, 17.644], [-5.492, 9.471, 17.649], [-4.228, 4.021, 17.659], [2.051, 5.785, 19.295], [-2.441, 3.046, 19.287], [-3.092, 5.8, 19.292], [-3.727, 8.501, 19.287], [-8.229, 5.792, 19.296], [-8.856, 8.501, 19.288], [-0.542, 5.058, 19.632], [-1.174, 7.774, 19.628], [-5.679, 5.07, 19.623], [-6.312, 7.774, 19.64], [-6.96, 10.507, 19.627], [0.112, 2.326, 19.629], [0.608, 6.832, 21.294], [-3.892, 4.108, 21.282], [-4.531, 6.837, 21.304], [-5.173, 9.561, 21.292], [-9.67, 6.837, 21.299], [1.253, 4.109, 21.291], [-1.988, 6.107, 21.65], [-6.483, 3.375, 21.646], [-7.127, 6.106, 21.648], [-7.761, 8.828, 21.653], [-0.7, 0.661, 21.652], [-1.34, 3.379, 21.642], [-4.702, 2.443, 23.316], [-5.336, 5.158, 23.296], [-5.982, 7.878, 23.331], [-10.469, 5.161, 23.314], [0.447, 2.442, 23.312], [-0.194, 5.161, 23.304], [-3.433, 7.159, 23.654], [-7.928, 4.433, 23.651], [-8.567, 7.157, 23.656], [2.36, 4.436, 23.644], [-2.145, 1.719, 23.647], [-2.789, 4.429, 23.637]]}, "structure_relaxed_in_r2scan": {"lattice_angstrom": [[3.854, 5.45, 0.0], [-11.561, 5.45, 0.0], [-0.169, -2.082, 42.967]], "species": ["Ru", "Ru", "Ru", "Ru", "Ru", "Ru", "Ru", "Ru", "Ru", "Ru", "Ru", "Ru", "Ru", "Ru", "Ru", "Ru", "Ru", "Ru", "Ru", "Ru", "Ru", "Ru", "Ru", "Ru", "P", "P", "P", "P", "Ga", "Ga", "P", "Ga", "Ga", "Ga", "Ga", "Ga", "P", "P", "Ga", "P", "P", "P", "P", "P", "P", "Ga", "Ga", "Ga", "Ga", "Ga", "Ga", "Ga", "Ga", "P", "P", "P", "P", "Ga", "P", "Ga", "P", "Ga", "P", "Ga", "P", "Ga", "P", "Ga", "P", "Ga", "P", "Ga", "P", "Ga", "P", "Ga", "P", "Ga", "P", "Ga", "P", "Ga", "P", "Ga", "P", "Ga", "P", "Ga", "P", "Ga", "P", "Ga", "P", "Ga", "P", "Ga", "P", "Ga", "P", "Ga", "P", "Ga", "P", "Ga", "P", "Ga", "P", "Ga", "P", "Ga", "P", "Ga", "P", "P", "P", "P", "P", "Ga", "Ga", "Ga", "Ga", "Ga", "Ga", "Ga", "Ga", "P", "P", "P", "P", "P", "Ga", "P", "P", "P", "Ga", "Ga", "Ga", "Ga", "Ga", "Ga", "P", "Ga", "P", "P", "P", "P", "Ru", "Ru", "Ru", "Ru", "Ru", "Ru", "Ru", "Ru", "Ru", "Ru", "Ru", "Ru", "Ru", "Ru", "Ru", "Ru", "Ru", "Ru", "Ru", "Ru", "Ru", "Ru", "Ru", "Ru", "Ru", "Ru", "Ru", "Ru", "Ru", "Ru", "Ru", "Ru", "Ru", "Ru", "Ru", "Ru", "Ru", "Ru", "Ru", "Ru", "Ru", "Ru", "Ru", "Ru", "Ru", "Ru", "Ru", "Ru", "Ru", "Ru", "Ru", "Ru", "Ru", "Ru", "Ru", "Ru", "Ru", "Ru", "Ru", "Ru"], "cartesian_positions_angstrom": [[-6.648, 8.292, -17.664], [-5.378, 2.818, -17.681], [-0.216, 2.85, -17.695], [-11.136, 5.567, -17.661], [-6.02, 5.568, -17.65], [-0.893, 5.573, -17.663], [-2.755, 2.175, -17.287], [-8.564, 4.915, -17.261], [1.702, 4.906, -17.286], [-3.436, 4.859, -17.277], [-9.18, 7.567, -17.25], [-4.095, 7.583, -17.262], [-6.748, 3.895, -15.644], [-8.07, 9.371, -15.638], [-2.285, 6.656, -15.616], [-0.992, 1.197, -15.596], [-1.646, 3.949, -15.545], [-7.399, 6.682, -15.381], [-4.89, 5.969, -15.382], [0.315, 5.997, -15.383], [0.926, 3.25, -15.36], [-5.529, 8.63, -15.341], [-4.195, 3.204, -15.33], [-9.982, 5.9, -15.303], [1.987, 4.988, -14.122], [-2.415, 2.263, -14.066], [-9.176, 7.586, -14.009], [-2.021, 8.1, -13.904], [-8.12, 4.804, -13.785], [-3.331, 5.054, -13.754], [-5.835, 7.114, -13.663], [-0.499, 4.723, -13.491], [-7.177, 10.296, -13.444], [-9.532, 8.179, -11.675], [-2.068, 2.6, -11.634], [-5.773, 2.987, -11.565], [-3.766, 4.238, -11.546], [-7.802, 4.163, -11.521], [-5.723, 8.049, -11.439], [-0.062, 3.862, -11.434], [-7.592, 9.46, -11.361], [-1.882, 6.896, -9.724], [-1.969, 1.271, -9.687], [-9.618, 6.863, -9.671], [-5.76, 6.735, -9.54], [-0.048, 5.395, -9.635], [-3.772, 5.502, -9.596], [-7.749, 5.469, -9.582], [-7.667, 10.944, -9.574], [-1.939, 2.674, -7.749], [-1.895, 8.199, -7.743], [-9.634, 8.21, -7.73], [-5.78, 8.173, -7.678], [-3.81, 4.098, -7.708], [-0.033, 4.07, -7.698], [-7.705, 4.076, -7.694], [-7.694, 9.556, -7.678], [-7.709, 5.45, -5.777], [-5.775, 6.804, -5.766], [-3.835, 5.452, -5.778], [-1.918, 6.832, -5.802], [0.004, 0.011, -5.763], [-9.63, 6.828, -5.798], [-0.012, 5.442, -5.779], [-1.934, 1.352, -5.789], [-5.781, 8.175, -3.854], [-7.708, 4.088, -3.854], [-5.781, 2.725, -3.854], [-3.854, 4.088, -3.854], [1.927, 2.725, -3.854], [-7.708, 9.538, -3.854], [-1.927, 2.725, -3.854], [0.0, 4.088, -3.854], [-7.708, 5.45, -1.927], [-5.781, 6.812, -1.927], [-3.854, 5.45, -1.927], [-1.927, 6.812, -1.927], [0.0, 0.0, -1.927], [-9.634, 6.812, -1.927], [0.0, 5.45, -1.927], [-1.927, 1.362, -1.927], [-5.781, 8.175, 0.0], [-7.708, 4.088, 0.0], [-1.927, 8.175, 0.0], [-3.854, 4.088, 0.0], [1.927, 2.725, 0.0], [-7.708, 9.538, 0.0], [-1.927, 2.725, 0.0], [0.0, 4.088, 0.0], [-7.708, 5.45, 1.927], [-5.781, 6.812, 1.927], [-3.854, 5.45, 1.927], [-1.927, 6.812, 1.927], [0.0, 0.0, 1.927], [-9.634, 6.812, 1.927], [0.0, 5.45, 1.927], [-1.927, 1.362, 1.927], [-5.781, 8.175, 3.854], [-7.708, 4.088, 3.854], [-5.781, 2.725, 3.854], [-3.854, 4.088, 3.854], [1.927, 2.725, 3.854], [-7.708, 9.538, 3.854], [-1.927, 2.725, 3.854], [0.0, 4.088, 3.854], [-7.696, 5.45, 5.774], [-5.778, 6.825, 5.786], [-3.868, 5.438, 5.778], [-1.937, 6.794, 5.78], [-0.011, -0.006, 5.781], [-9.636, 6.797, 5.773], [0.002, 5.451, 5.77], [-1.928, 1.372, 5.799], [0.007, 4.085, 7.68], [-3.884, 4.047, 7.684], [-7.673, 4.086, 7.698], [-7.727, 9.523, 7.703], [-5.765, 8.202, 7.708], [-9.646, 8.154, 7.697], [-1.93, 2.731, 7.746], [-1.94, 8.111, 7.737], [-7.651, 5.509, 9.57], [0.054, 5.438, 9.595], [-7.794, 10.906, 9.608], [-3.896, 5.37, 9.611], [-9.654, 6.721, 9.577], [-5.737, 6.859, 9.643], [-1.953, 6.687, 9.655], [-1.941, 1.428, 9.722], [0.132, 4.006, 11.445], [-5.758, 8.389, 11.439], [-7.64, 4.192, 11.481], [-7.806, 9.526, 11.505], [-3.964, 3.943, 11.489], [-9.57, 7.976, 11.53], [-2.067, 8.036, 11.574], [-1.869, 2.768, 11.772], [0.441, 5.152, 13.424], [-4.504, 5.02, 13.465], [-7.304, 4.815, 13.733], [-5.634, 7.944, 13.727], [-8.191, 10.022, 13.778], [-9.474, 6.986, 13.785], [-2.335, 7.527, 13.969], [-1.392, 1.937, 14.044], [-1.945, 4.63, 14.119], [-5.973, 6.384, 15.284], [0.417, 0.972, 15.248], [-0.866, 6.384, 15.293], [-5.369, 3.703, 15.345], [-0.236, 3.64, 15.38], [-6.607, 9.089, 15.399], [-4.088, 8.373, 15.425], [1.708, 5.651, 15.473], [-3.426, 5.686, 15.6], [-2.789, 2.972, 15.614], [-9.218, 8.388, 15.588], [-8.612, 5.726, 15.586], [-7.417, 7.448, 17.238], [-8.085, 10.224, 17.244], [-1.636, 4.719, 17.262], [-6.804, 4.701, 17.25], [-2.305, 7.477, 17.247], [-1.003, 1.984, 17.26], [0.284, 6.754, 17.658], [-9.983, 6.77, 17.639], [-4.853, 6.764, 17.64], [0.963, 4.059, 17.648], [-5.482, 9.51, 17.648], [-4.208, 4.064, 17.667], [2.069, 5.789, 19.303], [-2.442, 3.082, 19.306], [-3.086, 5.812, 19.301], [-3.725, 8.524, 19.292], [-8.235, 5.805, 19.3], [-8.861, 8.527, 19.289], [-0.551, 5.077, 19.616], [-1.176, 7.793, 19.622], [-5.693, 5.086, 19.62], [-6.326, 7.783, 19.623], [-6.96, 10.525, 19.627], [0.085, 2.342, 19.629], [0.606, 6.85, 21.301], [-3.9, 4.118, 21.289], [-4.539, 6.854, 21.308], [-5.177, 9.571, 21.299], [-9.671, 6.851, 21.297], [1.24, 4.126, 21.296], [-1.998, 6.126, 21.653], [-6.491, 3.4, 21.648], [-7.128, 6.128, 21.647], [-7.771, 8.85, 21.652], [-0.706, 0.684, 21.644], [-1.343, 3.401, 21.646], [-4.709, 2.46, 23.318], [-5.338, 5.186, 23.32], [-5.976, 7.901, 23.331], [-10.486, 5.179, 23.326], [0.454, 2.462, 23.326], [-0.187, 5.176, 23.313], [-3.437, 7.18, 23.653], [-7.942, 4.452, 23.657], [-8.575, 7.178, 23.654], [2.34, 4.444, 23.636], [-2.171, 1.742, 23.642], [-2.802, 4.445, 23.641]]}}, {"contact_face": "(10-10)", "contact_strains_percent": [3.1, -1.8], "area_angstrom2": 105.0, "formula": "Ga66P65Ru106", "electron_barrier_eV": 1.15, "hole_barrier_eV": 1.08, "interface_energy_J_per_m2": 1.22, "rough_electron_barriers_at_the_semiconductors_upper_and_lower_faces_from_the_field_in_its_middle_eV": [1.03, 1.27], "k_mesh": [4, 2, 1], "largest_force_eV_per_angstrom": 0.087, "relaxation_settled": true, "thickest_mixed_layer_angstrom": 2.0, "contact_atoms": 106, "contact_atoms_over_3.6_angstrom_from_the_semiconductors": 64, "structure_from_the_learned_potential": {"lattice_angstrom": [[-7.707, 5.45, 0.0], [-3.854, -10.9, 0.0], [1.541, 2.448, 38.868]], "species": ["Ru", "Ru", "Ru", "Ru", "Ru", "Ru", "Ru", "Ru", "Ru", "Ru", "Ru", "Ru", "Ru", "Ru", "Ru", "Ru", "Ru", "Ru", "Ru", "Ru", "Ru", "Ru", "Ru", "Ru", "Ru", "Ru", "Ru", "P", "Ru", "Ru", "Ga", "Ru", "Ru", "Ru", "Ru", "Ga", "P", "P", "Ga", "P", "P", "Ga", "Ru", "Ga", "Ru", "P", "P", "Ga", "P", "P", "Ga", "Ga", "Ga", "P", "Ga", "Ga", "Ga", "Ga", "P", "Ga", "Ga", "P", "P", "P", "P", "Ga", "P", "Ga", "P", "Ga", "P", "Ga", "P", "Ga", "P", "Ga", "P", "Ga", "P", "Ga", "P", "Ga", "P", "Ga", "P", "Ga", "P", "Ga", "P", "Ga", "P", "Ga", "P", "Ga", "P", "Ga", "P", "Ga", "P", "Ga", "P", "Ga", "P", "Ga", "P", "Ga", "P", "Ga", "P", "Ga", "P", "Ga", "P", "Ga", "P", "Ga", "P", "Ga", "P", "Ga", "P", "Ga", "P", "Ga", "P", "Ga", "P", "Ga", "P", "Ga", "P", "Ga", "P", "Ga", "P", "P", "P", "P", "Ga", "P", "P", "Ga", "Ga", "Ga", "Ga", "Ga", "P", "Ga", "Ga", "P", "Ga", "P", "P", "Ga", "P", "Ga", "P", "Ga", "P", "P", "Ga", "Ga", "Ga", "P", "P", "Ru", "Ru", "Ru", "Ru", "Ru", "Ru", "Ru", "Ru", "Ga", "Ru", "Ru", "Ru", "Ru", "Ru", "Ru", "Ru", "Ru", "Ru", "Ru", "Ru", "Ru", "Ru", "Ru", "Ru", "Ru", "Ru", "Ru", "Ru", "Ru", "Ru", "Ru", "Ru", "Ru", "Ru", "Ru", "Ru", "Ru", "Ru", "Ru", "Ru", "Ru", "Ru", "Ru", "Ru", "Ru", "Ru", "Ru", "Ru", "Ru", "Ru", "Ru", "Ru", "Ru", "Ru", "Ru", "Ru", "Ru", "Ru", "Ru", "Ru", "Ru", "Ru", "Ru", "Ru", "Ru", "Ru", "Ru", "Ru", "Ru", "Ru", "Ru", "Ru"], "cartesian_positions_angstrom": [[-4.832, -7.36, -16.262], [-8.656, -0.11, -16.25], [-11.235, -4.351, -16.266], [-6.092, -4.939, -16.226], [-4.826, 1.744, -16.24], [-2.238, -3.16, -16.227], [-3.544, -0.729, -16.229], [-6.127, 4.151, -16.231], [-7.379, -2.537, -16.221], [-7.364, -7.058, -15.562], [-2.238, 1.404, -15.567], [-9.952, -2.235, -15.526], [-8.668, -4.653, -15.514], [-6.085, -0.399, -15.469], [-7.353, 2.024, -15.468], [-3.536, -5.296, -15.458], [-0.982, -1.012, -15.448], [-4.828, -2.843, -15.412], [-4.171, -8.592, -14.058], [-9.281, 1.044, -13.998], [-10.606, -5.502, -13.986], [-4.155, 0.542, -13.947], [-8.039, -1.34, -13.921], [-6.791, -3.791, -13.881], [-2.898, -1.925, -13.874], [-5.31, 3.112, -13.822], [-5.517, -6.262, -13.77], [-7.848, -5.81, -13.419], [-4.13, -4.099, -13.204], [-6.655, 0.859, -13.218], [-6.669, -8.396, -13.194], [-8.021, 3.183, -13.162], [-2.866, -6.447, -13.167], [-1.555, 0.202, -13.128], [-5.466, -1.572, -13.072], [-9.317, -3.336, -13.044], [-3.59, -0.624, -11.997], [-7.294, -0.828, -11.816], [-2.128, -3.361, -11.786], [-4.492, -6.724, -11.648], [-7.678, 4.791, -11.602], [-5.869, -3.414, -11.532], [-9.286, -5.471, -11.588], [-5.962, 2.773, -11.48], [-3.871, -8.946, -11.492], [-9.895, -3.923, -9.836], [-5.633, -9.308, -9.73], [-3.704, 0.205, -9.768], [-2.02, -4.166, -9.621], [-5.766, 1.437, -9.581], [-7.79, -5.684, -9.686], [-7.698, 0.046, -9.644], [-4.006, -5.506, -9.635], [-5.939, -4.19, -9.408], [-0.09, 0.038, -9.346], [-9.602, -2.731, -7.78], [-1.968, -2.737, -7.722], [-5.739, -8.157, -7.703], [-3.826, -1.287, -7.84], [-5.745, 2.701, -7.614], [-5.764, -2.64, -7.668], [-7.706, -1.335, -7.732], [-3.826, -6.825, -7.7], [-7.707, -6.838, -7.647], [-7.706, 3.998, -7.603], [-3.832, -0.02, -5.804], [-5.76, -4.064, -5.78], [-7.696, -5.423, -5.766], [-5.776, 1.315, -5.742], [-0.003, 0.008, -5.752], [-1.944, -4.08, -5.783], [-3.846, -5.455, -5.777], [-5.78, -9.538, -5.786], [-7.73, 0.004, -5.775], [-9.629, -4.081, -5.821], [-5.781, -8.175, -3.854], [-3.854, -1.362, -3.854], [-5.781, -2.725, -3.854], [-7.708, -6.812, -3.854], [-9.634, -2.725, -3.854], [-7.708, 4.088, -3.854], [-1.927, -2.725, -3.854], [-3.854, -6.812, -3.854], [-5.781, 2.725, -3.854], [-7.708, -1.362, -3.854], [-3.854, -5.45, -1.927], [-5.781, -9.538, -1.927], [-3.854, 0.0, -1.927], [-5.781, -4.088, -1.927], [-7.708, 0.0, -1.927], [-9.634, -4.088, -1.927], [-3.854, -10.9, -1.927], [-1.927, -4.088, -1.927], [-7.708, -5.45, -1.927], [-5.781, 1.362, -1.927], [-1.927, -2.725, 0.0], [-3.854, -6.812, 0.0], [-5.781, -8.175, 0.0], [-3.854, -1.362, 0.0], [-5.781, 2.725, 0.0], [-7.708, -1.362, 0.0], [-9.634, -2.725, 0.0], [-7.708, 4.088, 0.0], [-5.781, -2.725, 0.0], [-7.708, -6.812, 0.0], [-3.854, -10.9, 1.927], [-1.927, -4.088, 1.927], [-3.854, -5.45, 1.927], [-5.781, -9.538, 1.927], [-7.708, -5.45, 1.927], [-5.781, 1.362, 1.927], [-7.708, 0.0, 1.927], [-9.634, -4.088, 1.927], [-3.854, 0.0, 1.927], [-5.781, -4.088, 1.927], [-9.634, -2.725, 3.854], [-7.708, 4.088, 3.854], [-1.927, -2.725, 3.854], [-3.854, -6.812, 3.854], [-5.781, -2.725, 3.854], [-7.708, -6.812, 3.854], [-5.781, 2.725, 3.854], [-7.708, -1.362, 3.854], [-5.781, -8.175, 3.854], [-3.854, -1.362, 3.854], [-7.702, -0.015, 5.794], [-9.635, -4.08, 5.764], [-3.85, -10.899, 5.768], [-1.934, -4.119, 5.77], [-3.848, -0.032, 5.805], [-5.799, -4.056, 5.804], [-7.703, -5.447, 5.768], [-5.776, 1.328, 5.764], [-3.892, -5.423, 5.754], [-5.78, -9.558, 5.782], [-7.708, -6.886, 7.654], [-7.724, 4.028, 7.661], [-3.914, -6.748, 7.694], [-9.69, -2.583, 7.58], [-3.827, -1.401, 7.771], [-7.703, -1.337, 7.781], [-5.781, 2.694, 7.662], [-1.92, -2.763, 7.679], [-5.755, -8.22, 7.709], [-5.8, -2.718, 7.761], [-7.87, -5.411, 9.428], [-9.777, -4.066, 9.343], [-7.698, 5.331, 9.593], [-3.846, -5.412, 9.647], [-5.689, 1.329, 9.576], [-3.769, -0.014, 9.687], [-1.89, -4.095, 9.636], [-5.879, -4.171, 9.647], [-7.659, -0.026, 9.78], [-1.847, 1.386, 9.704], [-5.713, -7.767, 11.37], [-8.608, -5.995, 11.613], [-9.969, -3.572, 11.574], [-6.952, 4.185, 11.655], [-3.663, -6.561, 11.754], [-5.255, 2.065, 11.75], [-6.259, -3.599, 11.882], [-1.691, -3.54, 11.884], [-4.022, -0.834, 11.92], [-7.747, -0.886, 12.064], [-7.197, -6.888, 13.12], [-9.672, -1.829, 13.192], [-5.811, -0.076, 13.234], [-7.228, 2.412, 13.236], [-8.306, -4.391, 13.25], [-0.69, -0.679, 13.312], [-4.549, -2.538, 13.336], [-3.293, -4.902, 13.34], [-5.857, -9.238, 13.458], [-4.568, -7.094, 13.99], [-7.121, -2.208, 14.01], [-8.402, 0.268, 14.043], [-3.258, -0.358, 14.067], [-10.966, -4.029, 14.051], [-9.699, -6.446, 14.105], [-5.818, -4.72, 14.11], [-4.591, 2.03, 14.155], [-2.031, -2.75, 14.167], [-9.048, -3.101, 15.563], [-2.627, -6.13, 15.575], [-5.22, -1.295, 15.593], [-6.511, 1.138, 15.618], [-7.783, 3.578, 15.618], [-7.754, -5.573, 15.612], [-3.933, -3.719, 15.66], [-6.492, -7.958, 15.667], [-1.334, 0.519, 15.69], [-3.909, -8.256, 16.343], [-7.781, -0.987, 16.348], [-6.493, -3.431, 16.353], [-10.32, -5.223, 16.36], [-3.926, 0.826, 16.388], [-5.212, 3.251, 16.391], [-5.188, -5.863, 16.378], [-9.073, 1.453, 16.394], [-2.655, -1.579, 16.406], [-7.135, 2.342, 17.95], [-9.7, -1.9, 17.921], [-5.849, -0.084, 17.941], [-8.413, -4.323, 17.923], [-4.578, -2.493, 17.944], [-0.7, -0.686, 17.945], [-7.13, -6.749, 17.945], [-3.272, -4.939, 17.952], [-5.845, -9.166, 17.949], [-8.41, 0.213, 18.718], [-10.98, -4.016, 18.72], [-7.134, -2.203, 18.699], [-9.702, -6.437, 18.729], [-5.845, -4.624, 18.698], [-1.994, -2.803, 18.73], [-4.562, 2.033, 18.742], [-4.557, -7.056, 18.721], [-3.278, -0.385, 18.746], [-6.484, 1.126, 20.286], [-9.052, -3.118, 20.258], [-5.2, -1.299, 20.285], [-7.773, -5.53, 20.265], [-3.922, -3.706, 20.266], [-7.774, 3.554, 20.286], [-6.49, -7.96, 20.301], [-2.637, -6.134, 20.268], [-1.35, 0.519, 20.294], [-7.769, -0.992, 21.048], [-10.343, -5.224, 21.06], [-6.493, -3.409, 21.064], [-5.194, 3.251, 21.057], [-5.206, -5.833, 21.041], [-9.051, 1.429, 21.065], [-3.918, 0.818, 21.078], [-3.919, -8.27, 21.055], [-2.635, -1.595, 21.071]]}, "structure_relaxed_in_r2scan": {"lattice_angstrom": [[-7.707, 5.45, 0.0], [-3.854, -10.9, 0.0], [1.546, 2.432, 38.867]], "species": ["Ru", "Ru", "Ru", "Ru", "Ru", "Ru", "Ru", "Ru", "Ru", "Ru", "Ru", "Ru", "Ru", "Ru", "Ru", "Ru", "Ru", "Ru", "Ru", "Ru", "Ru", "Ru", "Ru", "Ru", "Ru", "Ru", "Ru", "P", "Ru", "Ru", "Ga", "Ru", "Ru", "Ru", "Ru", "Ga", "P", "P", "Ga", "P", "P", "Ga", "Ru", "Ga", "Ru", "P", "P", "Ga", "P", "P", "Ga", "Ga", "Ga", "P", "Ga", "Ga", "Ga", "Ga", "P", "Ga", "Ga", "P", "P", "P", "P", "Ga", "P", "Ga", "P", "Ga", "P", "Ga", "P", "Ga", "P", "Ga", "P", "Ga", "P", "Ga", "P", "Ga", "P", "Ga", "P", "Ga", "P", "Ga", "P", "Ga", "P", "Ga", "P", "Ga", "P", "Ga", "P", "Ga", "P", "Ga", "P", "Ga", "P", "Ga", "P", "Ga", "P", "Ga", "P", "Ga", "P", "Ga", "P", "Ga", "P", "Ga", "P", "Ga", "P", "Ga", "P", "Ga", "P", "Ga", "P", "Ga", "P", "Ga", "P", "Ga", "P", "Ga", "P", "Ga", "P", "P", "P", "P", "Ga", "P", "P", "Ga", "Ga", "Ga", "Ga", "Ga", "P", "Ga", "Ga", "P", "Ga", "P", "P", "Ga", "P", "Ga", "P", "Ga", "P", "P", "Ga", "Ga", "Ga", "P", "P", "Ru", "Ru", "Ru", "Ru", "Ru", "Ru", "Ru", "Ru", "Ga", "Ru", "Ru", "Ru", "Ru", "Ru", "Ru", "Ru", "Ru", "Ru", "Ru", "Ru", "Ru", "Ru", "Ru", "Ru", "Ru", "Ru", "Ru", "Ru", "Ru", "Ru", "Ru", "Ru", "Ru", "Ru", "Ru", "Ru", "Ru", "Ru", "Ru", "Ru", "Ru", "Ru", "Ru", "Ru", "Ru", "Ru", "Ru", "Ru", "Ru", "Ru", "Ru", "Ru", "Ru", "Ru", "Ru", "Ru", "Ru", "Ru", "Ru", "Ru", "Ru", "Ru", "Ru", "Ru", "Ru", "Ru", "Ru", "Ru", "Ru", "Ru", "Ru", "Ru"], "cartesian_positions_angstrom": [[-4.833, -7.337, -16.262], [-8.657, -0.094, -16.242], [-11.242, -4.33, -16.264], [-6.097, -4.914, -16.224], [-4.831, 1.764, -16.254], [-2.242, -3.14, -16.23], [-3.554, -0.703, -16.226], [-6.128, 4.17, -16.229], [-7.378, -2.51, -16.224], [-7.371, -7.043, -15.559], [-2.253, 1.419, -15.554], [-9.947, -2.221, -15.523], [-8.67, -4.628, -15.533], [-6.101, -0.37, -15.47], [-7.37, 2.027, -15.472], [-3.529, -5.26, -15.456], [-0.988, -1.003, -15.443], [-4.825, -2.835, -15.426], [-4.197, -8.572, -14.071], [-9.301, 1.063, -13.989], [-10.619, -5.493, -13.984], [-4.196, 0.544, -13.951], [-8.04, -1.319, -13.924], [-6.799, -3.762, -13.898], [-2.902, -1.892, -13.891], [-5.347, 3.065, -13.867], [-5.516, -6.212, -13.796], [-7.911, -5.804, -13.504], [-4.141, -4.073, -13.188], [-6.704, 0.88, -13.19], [-6.683, -8.372, -13.226], [-8.03, 3.209, -13.15], [-2.893, -6.441, -13.173], [-1.576, 0.23, -13.124], [-5.474, -1.559, -13.078], [-9.351, -3.332, -13.111], [-3.587, -0.61, -12.013], [-7.32, -0.826, -11.81], [-2.14, -3.361, -11.775], [-4.527, -6.742, -11.648], [-7.662, 4.822, -11.606], [-5.908, -3.424, -11.543], [-9.261, -5.521, -11.59], [-5.946, 2.748, -11.491], [-3.841, -8.964, -11.525], [-9.84, -3.888, -9.88], [-5.629, -9.321, -9.74], [-3.7, 0.185, -9.758], [-2.026, -4.175, -9.613], [-5.757, 1.416, -9.582], [-7.794, -5.689, -9.663], [-7.706, 0.038, -9.625], [-4.005, -5.526, -9.631], [-5.942, -4.206, -9.416], [-0.051, 0.075, -9.334], [-9.602, -2.76, -7.781], [-1.967, -2.737, -7.727], [-5.733, -8.175, -7.713], [-3.827, -1.291, -7.828], [-5.74, 2.684, -7.62], [-5.768, -2.646, -7.679], [-7.711, -1.347, -7.721], [-3.821, -6.839, -7.69], [-7.7, -6.855, -7.635], [-7.694, 3.991, -7.616], [-3.833, -0.02, -5.808], [-5.758, -4.066, -5.782], [-7.695, -5.426, -5.77], [-5.777, 1.314, -5.734], [0.002, 0.0, -5.763], [-1.939, -4.078, -5.78], [-3.842, -5.454, -5.782], [-5.777, -9.542, -5.783], [-7.729, 0.0, -5.78], [-9.628, -4.085, -5.807], [-5.781, -8.175, -3.854], [-3.854, -1.362, -3.854], [-5.781, -2.725, -3.854], [-7.708, -6.812, -3.854], [-9.634, -2.725, -3.854], [-7.708, 4.088, -3.854], [-1.927, -2.725, -3.854], [-3.854, -6.812, -3.854], [-5.781, 2.725, -3.854], [-7.708, -1.362, -3.854], [-3.854, -5.45, -1.927], [-5.781, -9.538, -1.927], [-3.854, 0.0, -1.927], [-5.781, -4.088, -1.927], [-7.708, 0.0, -1.927], [-9.634, -4.088, -1.927], [-3.854, -10.9, -1.927], [-1.927, -4.088, -1.927], [-7.708, -5.45, -1.927], [-5.781, 1.362, -1.927], [-1.927, -2.725, 0.0], [-3.854, -6.812, 0.0], [-5.781, -8.175, 0.0], [-3.854, -1.362, 0.0], [-5.781, 2.725, 0.0], [-7.708, -1.362, 0.0], [-9.634, -2.725, 0.0], [-7.708, 4.088, 0.0], [-5.781, -2.725, 0.0], [-7.708, -6.812, 0.0], [-3.854, -10.9, 1.927], [-1.927, -4.088, 1.927], [-3.854, -5.45, 1.927], [-5.781, -9.538, 1.927], [-7.708, -5.45, 1.927], [-5.781, 1.362, 1.927], [-7.708, 0.0, 1.927], [-9.634, -4.088, 1.927], [-3.854, 0.0, 1.927], [-5.781, -4.088, 1.927], [-9.634, -2.725, 3.854], [-7.708, 4.088, 3.854], [-1.927, -2.725, 3.854], [-3.854, -6.812, 3.854], [-5.781, -2.725, 3.854], [-7.708, -6.812, 3.854], [-5.781, 2.725, 3.854], [-7.708, -1.362, 3.854], [-5.781, -8.175, 3.854], [-3.854, -1.362, 3.854], [-7.707, -0.016, 5.798], [-9.637, -4.08, 5.764], [-3.854, -10.9, 5.773], [-1.935, -4.114, 5.769], [-3.851, -0.031, 5.808], [-5.798, -4.056, 5.801], [-7.705, -5.448, 5.774], [-5.782, 1.33, 5.759], [-3.89, -5.424, 5.762], [-5.783, -9.555, 5.778], [-7.715, -6.889, 7.648], [-7.726, 4.032, 7.663], [-3.914, -6.748, 7.702], [-9.698, -2.598, 7.595], [-3.829, -1.405, 7.76], [-7.711, -1.348, 7.771], [-5.791, 2.69, 7.664], [-1.919, -2.766, 7.686], [-5.757, -8.22, 7.712], [-5.802, -2.722, 7.764], [-7.861, -5.434, 9.444], [-9.776, -4.09, 9.351], [-7.714, 5.322, 9.615], [-3.861, -5.407, 9.664], [-5.7, 1.307, 9.558], [-3.766, -0.014, 9.666], [-1.893, -4.096, 9.637], [-5.891, -4.161, 9.648], [-7.676, -0.038, 9.765], [-1.862, 1.395, 9.705], [-5.771, -7.75, 11.373], [-8.581, -6.02, 11.623], [-9.935, -3.561, 11.575], [-6.934, 4.176, 11.668], [-3.679, -6.537, 11.786], [-5.305, 2.002, 11.746], [-6.286, -3.577, 11.884], [-1.734, -3.516, 11.891], [-3.993, -0.822, 11.925], [-7.731, -0.85, 12.083], [-7.19, -6.856, 13.171], [-9.665, -1.82, 13.195], [-5.801, -0.062, 13.231], [-7.24, 2.428, 13.242], [-8.299, -4.381, 13.258], [-0.703, -0.68, 13.309], [-4.552, -2.511, 13.324], [-3.277, -4.895, 13.351], [-5.823, -9.231, 13.465], [-4.532, -7.08, 14.02], [-7.102, -2.173, 14.026], [-8.389, 0.262, 14.065], [-3.268, -0.347, 14.087], [-10.961, -4.012, 14.076], [-9.701, -6.435, 14.102], [-5.818, -4.693, 14.12], [-4.563, 2.04, 14.172], [-2.009, -2.735, 14.192], [-9.034, -3.097, 15.565], [-2.614, -6.115, 15.594], [-5.22, -1.295, 15.602], [-6.49, 1.147, 15.606], [-7.767, 3.585, 15.616], [-7.749, -5.558, 15.612], [-3.921, -3.705, 15.64], [-6.472, -7.962, 15.671], [-1.328, 0.531, 15.69], [-3.888, -8.251, 16.352], [-7.772, -0.978, 16.365], [-6.481, -3.422, 16.372], [-10.315, -5.205, 16.364], [-3.923, 0.826, 16.4], [-5.204, 3.256, 16.381], [-5.194, -5.85, 16.37], [-9.068, 1.454, 16.404], [-2.651, -1.572, 16.41], [-7.124, 2.343, 17.947], [-9.694, -1.901, 17.93], [-5.845, -0.077, 17.944], [-8.415, -4.313, 17.925], [-4.569, -2.486, 17.948], [-0.696, -0.685, 17.945], [-7.122, -6.745, 17.938], [-3.27, -4.929, 17.937], [-5.837, -9.16, 17.953], [-8.413, 0.224, 18.724], [-10.979, -4.015, 18.728], [-7.129, -2.204, 18.706], [-9.697, -6.432, 18.725], [-5.841, -4.619, 18.705], [-1.987, -2.803, 18.738], [-4.557, 2.044, 18.74], [-4.546, -7.045, 18.727], [-3.28, -0.376, 18.755], [-6.478, 1.13, 20.276], [-9.056, -3.11, 20.262], [-5.196, -1.294, 20.282], [-7.772, -5.534, 20.266], [-3.919, -3.704, 20.27], [-7.769, 3.556, 20.287], [-6.487, -7.954, 20.288], [-2.626, -6.132, 20.268], [-1.338, 0.52, 20.299], [-7.764, -0.989, 21.045], [-10.341, -5.226, 21.073], [-6.487, -3.41, 21.064], [-5.193, 3.249, 21.068], [-5.196, -5.833, 21.043], [-9.059, 1.433, 21.073], [-3.917, 0.823, 21.079], [-3.926, -8.264, 21.064], [-2.642, -1.586, 21.072]]}}], "notes_on_the_results": {"notes": ["in 2 of its 3 cells the two crystals have mixed, so the interface isn't abrupt: the barrier there is that of the mixed layer found, and not of the contact's own crystal and face, and the interface energy includes the heat of that reaction, as far as this thin cell and short search let it go", "the search could add or remove atoms at the chemical potentials given, as if from a reservoir, and the interface energy includes what that gained; had the two crystals been their only source, with pure elements left over, the same cells would give 1.12 J/m², or less if those elements reacted in turn"]}, "run_times": ["structure search with the learned potential PET-MAD, 6 runs (147 to 254 atoms): 557 to 963 s each on 16 vCPUs (AMD EPYC, Intel Xeon).", "r²SCAN relaxation in our DFT code, 2 runs (237 to 254 atoms): 314 to 372 s each on 60 vCPUs (Intel Xeon).", "r²SCAN single point in our DFT code (254 atoms): 856 s on 60 vCPUs (AMD EPYC).", "r²SCAN relaxation in our DFT code (206 atoms): 320 s on 16 vCPUs (AMD EPYC).", "r²SCAN single point in our DFT code, 2 runs (206 to 237 atoms): 109 to 227 s each on 60 vCPUs (AMD EPYC, Intel Xeon)."]}